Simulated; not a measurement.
{"formula": "Mn4Co7As6", "space_group": "Im-3m", "property": "magnetocrystalline anisotropy and orbital moments", "method": {"name": "r²SCAN with spin–orbit coupling, by second variation with a local stand-in for r²SCAN's exchange–correlation kernel in the spins' response", "program": "dft", "known_error": "We haven't tested its orbital moments against measurements."}, "notes": ["Orbital moments are means over a site's atoms, within atomic spheres, in second variation, and positive where parallel to the atom's spin.", "The finest k-mesh has 216 points, with 130 empty bands and a smearing of 0.1 eV.", "An element's sites are numbered as they come in the structure.", "The remaining notes are on the crystal's structure and ground state.", "r²SCAN puts the magnetic metals Cr, Fe and Co too low in energy beside many of their compounds, so one that has been made can seem unstable, most of all where that element is among its competing phases.", "r²SCAN can give a metal moments that are too large, or that the real one lacks, and can choose the wrong order."], "values": {"anisotropy_constant_MJ_per_m3": null, "spin_magnetisation_T": 1.27, "orbital_moments_μB": {"spins along a": {"Mn": 0.01, "Co1": 0.02, "Co2": 0.049, "As": 0.002}}}, "structure": {"cell": {"a": 7.707}, "sites": [["Mn", "8c", 0.25, 0.25, 0.25], ["Co", "2a", 0, 0, 0], ["Co", "12d", 0.25, 0, 0.5], ["As", "12e", 0.3083, 0, 0]], "relaxed_in": "r²SCAN", "starting_structure": "a calculated one from the Alexandria database"}, "ground_state": {"method": "r²SCAN", "program": "dft", "energy_above_hull_meV_per_atom": 43, "magnetic_order": "ferromagnetic"}, "notes_on_the_results": {"notes": ["Spin–orbit coupling is added to the collinear state by second variation. In r²SCAN the spin moments within atomic spheres are Mn 4.06, Co1 0.73, Co2 1.43, As −0.03 μB.", "The crystal and its order are cubic, so to second order in the coupling no direction is favoured. The fourth-order constant that is left isn't calculated. In a metal it is usually some hundredths of a MJ/m³, but can be much more where an atom has a large orbital moment."]}, "run_times": {"this_property": ["r²SCAN single point with force-theorem magnetic anisotropy (17 atoms, 6×6×6 k-mesh, spin-polarised): 22 s on 16 vCPUs (AMD EPYC)."]}}